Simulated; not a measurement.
{"formula": "PtS2", "space_group": "P6_3mc", "property": "spin–orbit splittings at the band edges", "method": {"name": "r²SCAN with spin–orbit coupling", "program": "dft", "known_error": "In our tests on 11 semiconductors with no atom heavier than tellurium, r²SCAN's split-off energies were typically 5% under the measured ones (in Carrier and Wei, arXiv:cond-mat/0403409), while its gaps are usually too narrow, and its spin splittings have had only one test against measurement (Sakano et al., arXiv:1205.3005)."}, "notes": ["The bands, and so the gap, were made self-consistent with spin–orbit coupling, with no atom moved.", "Coordinates of k are in the reciprocal axes of the conventional cell."], "caution": "The crystal's structure or ground state is in some doubt; see the notes after the results.", "structure": {"cell": {"a": 3.538, "c": 10.69}, "sites": [["Pt", "2b", "1/3", "2/3", 0], ["S", "2a", 0, 0, 0.1159], ["S", "2b", "1/3", "2/3", 0.3845]], "relaxed_in": "r²SCAN+rVV10", "starting_structure": "a calculated one from the Open Quantum Materials Database"}, "values": {"r²SCAN_gap_without_the_coupling_eV": 1.11, "r²SCAN_gap_with_the_coupling_eV": 1.15, "valence_top_at": "near k = (0.17, 0, 0)", "conduction_bottom_at": "near k = (0.26, 0, 0)", "valence_spin_splitting_meV": 27, "conduction_spin_splitting_meV": 1}, "measured": ["Measured on PtS2 (P-3m1): band gap 0.95 eV (layer-type structure).", "Measured on PtS2 (P-3m1): band gap 0.95 eV.", "Measured on PtS2 (P-3m1): band gap 0.7 eV (powder, quoted from Hulliger)."], "ground_state": {"method": "r²SCAN+rVV10", "program": "dft", "energy_above_hull_meV_per_atom": 0, "magnetic_order": "none"}, "notes_on_the_results": {"notes": ["Without the coupling, neither edge is a threefold level that lies clear of the other bands, so no split-off energy is given.", "Spins at the valence edge: the band's two branches lie 27 meV apart. The edge is a valley away from the k-points at which time reversal makes them meet, so it has no linear coefficient.", "Spins at the conduction edge: the band's two branches lie within 1 meV of each other. The edge is a valley away from the k-points at which time reversal makes them meet, so it has no linear coefficient.", "The remaining notes are on the crystal's structure and ground state.", "At its size, the gap in r²SCAN+rVV10 is typically 20 to 40% too narrow, by our tests, and can be under half the real one."]}, "run_times": {"this_property": ["r²SCAN single point, 2 runs (6 atoms): 5 s (147 k-points) and 11 s (484 k-points) on 4 vCPUs (AMD EPYC).", "r²SCAN single point with band energies, 3 runs (6 atoms, 147 k-points): from 7 s (bands at 10 k-points) to 10 s (bands at 59 k-points) on 4 vCPUs (AMD EPYC), summing to 25 s.", "r²SCAN+SOC single point with band energies (6 atoms, 147 k-points, with a search for the band edges over many further k-points): 15 s on 16 vCPUs (AMD EPYC).", "Together these used 6.7 vCPU-minutes."]}}